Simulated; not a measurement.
{"formula": "Pr3Al4Si6", "space_group": "P-3m1", "property": "shifts of the vibrations at Γ with pressure", "method": {"name": "harmonic modes at Γ, from force constants by perturbation theory in r²SCAN, in cells with 2% less and more volume, with the shape and atoms relaxed", "program": "Our DFT code, with our own scripts for the modes and their slopes", "known_error": "In our only test on a metal, Sb, the slope was nearly twice the measured one, while in 14 insulators without moments, half of 62 measured slopes, all under 10 cm⁻¹ per GPa, were met within 0.4."}, "notes": ["A Grüneisen parameter is −d ln ν/d ln V, and a slope is that times the frequency over the bulk modulus, both at zero pressure and 0 K.", "In our tests, two codes' Grüneisen parameters differed by up to 0.15 for lines above 170 cm⁻¹, and mostly by up to 0.4 for those from 90 to 150, and none under 90 was compared. For a line near 90 cm⁻¹ that pressure softens fast, they were −5.9 and −4.4.", "In our tests on 20 non-magnetic metals in r²SCAN, 1.5 times the k-points along each axis changed the highest line's Grüneisen parameter by 3% or less in 18, and by 10 and 14% in the other two.", "The k-points can move a metal's low modes far: in our tests a denser mesh raised one by half in one metal, and made a large imaginary one real in another.", "Our tests of these vibrations against measurement had no crystal with a partly filled 4f shell in the core.", "The remaining notes are on the crystal's structure and ground state.", "Pr is calculated as trivalent, with its 4f electrons held in the core, so their moment and levels are left out. Its PAW file is pslibrary's, regenerated with an added f projector that was set by agreement with VASP."], "caution": "Some of these results are doubtful; see the notes after them.", "values": {"highest_mode_slope_cm-1_per_GPa": 6.4, "highest_mode_gruneisen_parameter": 1.35, "least_gruneisen_parameter_of_modes_from_50_cm-1": 0.53, "modes": [{"frequency_cm-1": 53, "symmetry": "Eu", "allowed_in": "infrared", "gruneisen_parameter": 1.1, "slope_cm-1_per_GPa": 0.7, "kinetic_energy_and_motion": "Pr 73%, Si 18%"}, {"frequency_cm-1": 72, "symmetry": "Eg", "allowed_in": "Raman", "gruneisen_parameter": 1.6, "slope_cm-1_per_GPa": 1.4, "kinetic_energy_and_motion": "Pr 66%, Al 17%, Si 17%"}, {"frequency_cm-1": 83, "symmetry": "A2u", "allowed_in": "infrared", "gruneisen_parameter": 2.0, "slope_cm-1_per_GPa": 2.0, "kinetic_energy_and_motion": "Pr 83%"}, {"frequency_cm-1": 106, "symmetry": "A1g", "allowed_in": "Raman", "gruneisen_parameter": 1.4, "slope_cm-1_per_GPa": 1.8, "kinetic_energy_and_motion": "Pr 66%, Al 19%"}, {"frequency_cm-1": 124, "symmetry": "Eg", "allowed_in": "Raman", "gruneisen_parameter": 2.0, "slope_cm-1_per_GPa": 3.1, "kinetic_energy_and_motion": "Al 45%, Si 34%, Pr 21%"}, {"frequency_cm-1": 133, "symmetry": "Eu", "allowed_in": "infrared", "gruneisen_parameter": 1.9, "slope_cm-1_per_GPa": 3.2, "kinetic_energy_and_motion": "Al 41%, Si 40%, Pr 19%"}, {"frequency_cm-1": 151, "symmetry": "Eg", "allowed_in": "Raman", "gruneisen_parameter": 1.5, "slope_cm-1_per_GPa": 2.8, "kinetic_energy_and_motion": "Al 49%, Si 38%"}, {"frequency_cm-1": 161, "symmetry": "A1g", "allowed_in": "Raman", "gruneisen_parameter": 1.9, "slope_cm-1_per_GPa": 3.7, "kinetic_energy_and_motion": "Al 37%, Pr 32%, Si 31%"}, {"frequency_cm-1": 162, "symmetry": "Eu", "allowed_in": "infrared", "gruneisen_parameter": 1.6, "slope_cm-1_per_GPa": 3.1, "kinetic_energy_and_motion": "Al 45%, Si 30%, Pr 25%"}, {"frequency_cm-1": 167, "symmetry": "A2u", "allowed_in": "infrared", "gruneisen_parameter": 1.9, "slope_cm-1_per_GPa": 3.8, "kinetic_energy_and_motion": "Pr 37%, Al 35%, Si 28%"}, {"frequency_cm-1": 181, "symmetry": "Eu", "allowed_in": "infrared", "gruneisen_parameter": 1.77, "slope_cm-1_per_GPa": 4.0, "kinetic_energy_and_motion": "Si 77%, Pr 21%"}, {"frequency_cm-1": 200, "symmetry": "A1g", "allowed_in": "Raman", "gruneisen_parameter": 0.53, "slope_cm-1_per_GPa": 1.3, "kinetic_energy_and_motion": "Si 99%"}, {"frequency_cm-1": 237, "symmetry": "A1g", "allowed_in": "Raman", "gruneisen_parameter": 1.16, "slope_cm-1_per_GPa": 3.4, "kinetic_energy_and_motion": "Al 73%, Si 27%"}, {"frequency_cm-1": 237, "symmetry": "A2u", "allowed_in": "infrared", "gruneisen_parameter": 1.16, "slope_cm-1_per_GPa": 3.4, "kinetic_energy_and_motion": "Al 75%, Si 25%"}, {"frequency_cm-1": 251, "symmetry": "A2u", "allowed_in": "infrared", "gruneisen_parameter": 1.23, "slope_cm-1_per_GPa": 3.8, "kinetic_energy_and_motion": "Si 83%, Pr 16%"}, {"frequency_cm-1": 337, "symmetry": "A2u", "allowed_in": "infrared", "gruneisen_parameter": 1.18, "slope_cm-1_per_GPa": 4.9, "kinetic_energy_and_motion": "Si 72%, Al 25%; stretches Al–Si"}, {"frequency_cm-1": 339, "symmetry": "A1g", "allowed_in": "Raman", "gruneisen_parameter": 1.23, "slope_cm-1_per_GPa": 5.1, "kinetic_energy_and_motion": "Si 71%, Al 28%; stretches Al–Si"}, {"frequency_cm-1": 343, "symmetry": "A1g", "allowed_in": "Raman", "gruneisen_parameter": 1.21, "slope_cm-1_per_GPa": 5.1, "kinetic_energy_and_motion": "Si 58%, Al 42%; stretches Al–Si"}, {"frequency_cm-1": 343, "symmetry": "A2u", "allowed_in": "infrared", "gruneisen_parameter": 1.19, "slope_cm-1_per_GPa": 5.0, "kinetic_energy_and_motion": "Si 54%, Al 46%; stretches Al–Si"}, {"frequency_cm-1": 350, "symmetry": "Eg", "allowed_in": "Raman", "gruneisen_parameter": 2.41, "slope_cm-1_per_GPa": 10.4, "kinetic_energy_and_motion": "Si 100%; stretches Si–Si"}, {"frequency_cm-1": 374, "symmetry": "Eg", "allowed_in": "Raman", "gruneisen_parameter": 1.31, "slope_cm-1_per_GPa": 6.0, "kinetic_energy_and_motion": "Si 56%, Al 44%; stretches Al–Si"}, {"frequency_cm-1": 374, "symmetry": "Eu", "allowed_in": "infrared", "gruneisen_parameter": 1.34, "slope_cm-1_per_GPa": 6.2, "kinetic_energy_and_motion": "Si 56%, Al 44%; stretches Al–Si"}, {"frequency_cm-1": 381, "symmetry": "Eu", "allowed_in": "infrared", "gruneisen_parameter": 1.37, "slope_cm-1_per_GPa": 6.4, "kinetic_energy_and_motion": "Si 55%, Al 44%; stretches Al–Si"}, {"frequency_cm-1": 382, "symmetry": "Eg", "allowed_in": "Raman", "gruneisen_parameter": 1.35, "slope_cm-1_per_GPa": 6.4, "kinetic_energy_and_motion": "Si 55%, Al 45%; stretches Al–Si"}], "bulk_modulus_GPa": 81, "percent_change_of_axes_for_1_percent_of_volume": {"a": 0.33, "c": 0.35}}, "structure": {"cell": {"a": 4.184, "c": 18.192}, "sites": [["Pr", "1a", 0, 0, 0], ["Pr", "2c", 0, 0, 0.388], ["Al", "2d", "1/3", "2/3", 0.14], ["Al", "2d", "1/3", "2/3", 0.7566], ["Si", "2d", "1/3", "2/3", 0.2793], ["Si", "2d", "1/3", "2/3", 0.503], ["Si", "2d", "1/3", "2/3", 0.8961]], "relaxed_in": "r²SCAN", "starting_structure": "a calculated one from the Materials Project"}, "ground_state": {"method": "r²SCAN", "program": "our DFT code", "energy_above_hull_meV_per_atom": 19, "magnetic_order_without_4f_moments": "none"}, "notes_on_the_results": {"notes": ["If it's really a metal, free electrons largely hide the infrared lines.", "A separate calculation of its harmonic spectrum, by frozen waves, found no imaginary mode at its own wavevectors."]}, "run_times": {"this_property": ["Our DFT code, r²SCAN relaxation in a fixed cell, 5 runs (13 atoms, 441 k-points): from 12 s to 20 s (both of those: 2 steps) on 16 vCPUs (Intel Xeon), summing to 77 s.", "Our DFT code, r²SCAN DFPT Γ-point phonons with their ground state, 3 runs (13 atoms, 441 k-points): 6.6 to 11 min each on 16 vCPUs (Intel Xeon), summing to 24 min.", "Together these used 6.9 vCPU-hours."]}}